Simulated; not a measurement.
{"formula": "In4SeS3", "space_group": "Pmn2_1", "property": "piezoelectric response", "method": {"name": "r²SCAN+rVV10, from the Berry phases and stresses of strained cells, the Born charges and the vibrations at Γ, at 0 K, with the response to a field in r²SCAN", "program": "dft", "known_error": "In our tests of r²SCAN on three crystals like wurtzite, d₃₃ was 2 to 20% from the measured one, and a soft crystal's coefficients, or those whose electrons' and atoms' parts largely cancel, can be much further off."}, "notes": ["The coefficients are the independent ones of one domain, in Voigt's notation, with x along a and y in the plane of a and b. e is for a held strain, and d for a free crystal. Both change sign in the inverted crystal."], "caution": "Some of these results are doubtful; see the notes after them.", "values": {"largest_longitudinal_e_C_per_m2": null, "largest_longitudinal_d_pC_per_N": null, "largest_shear_d_pC_per_N": null, "size_of_hydrostatic_d_pC_per_N": null, "largest_longitudinal_g_mV_m_per_N": null, "largest_thickness_coupling_k2_percent": null, "largest_shear_thickness_coupling_k2_percent": null, "largest_clamped_film_e31f_C_per_m2": null, "largest_harvesting_figure_GPa": null, "e_C_per_m2": null, "d_pC_per_N": null}, "structure": {"cell": {"a": 7.869, "b": 9.598, "c": 6.394}, "sites": [["In", "2a", 0, 0.1213, 0], ["In", "2a", 0, 0.8678, 0.4901], ["In", "4b", 0.2256, 0.3443, 0.4647], ["Se", "2a", 0, 0.8606, 0.8985], ["S", "2a", 0, 0.1163, 0.3907], ["S", "4b", 0.2443, 0.2649, 0.8924]], "relaxed_in": "r²SCAN+rVV10", "starting_structure": "a calculated one from the Alexandria database"}, "ground_state": {"method": "r²SCAN+rVV10", "program": "dft", "energy_above_hull_meV_per_atom": 143, "magnetic_order": "none"}, "notes_on_the_results": {"notes": ["No reliable coefficients were found. With the atoms free, the lowest eigenvalue of the elastic constants, which counts a shear's constant twice, is −18.3 GPa, and still −9.8 GPa with the vibrations and strains stiffened by their likely error, so in this method the structure is mechanically unstable. The lowest eigenvalue belongs to the strain ε₆, with x along a and y in the plane of a and b. What the strained cells gave in r²SCAN+rVV10 follows. Those numbers are for a cell that is held in this shape, and don't count as results. Elastic constants, with the atoms free and no field: C₁₁ = 54.0, C₁₂ = 7.6, C₁₃ = 5.1, C₂₂ = 24.2, C₂₃ = 4.0, C₃₃ = 36.6, C₄₄ = −6.8, C₅₅ = 8.3 and C₆₆ = −9.2 GPa. Piezoelectric stress coefficients, with x along a and y in the plane of a and b: e₁₅ = 0.01, e₂₄ = −0.14, e₃₁ = 0.04, e₃₂ = −0.05 and e₃₃ = 0.65 C/m².", "The lowest vibration at Γ, at 20 cm⁻¹, is too near zero to tell whether the crystal would distort.", "The remaining notes are on the crystal's structure and ground state.", "At its size, the gap in r²SCAN+rVV10 is typically 20 to 40% too narrow, by our tests, and can be under half the real one."]}, "run_times": {"this_property": ["r²SCAN+rVV10 finite-difference Γ-point phonons with their ground state (16 atoms, 54 k-points): 5.0 min on 16 vCPUs (Intel Xeon).", "r²SCAN DFPT permittivity and Born charges with their ground state (16 atoms, 54 k-points, 128-point k-mesh for the density and further k-points of its own for the field's response): 98 s on 16 vCPUs (AMD EPYC).", "r²SCAN+rVV10 single point with Berry-phase polarisation, 5 runs (16 atoms, 120 k-points): 2.3 to 2.9 min each on 4 vCPUs (AMD EPYC), summing to 13 min.", "r²SCAN+rVV10 single point with Berry-phase polarisation, 2 runs (16 atoms, 120 k-points): 1.7 to 2.1 min each on 16 vCPUs.", "Together these used 3.7 vCPU-hours."]}}